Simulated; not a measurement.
{"formula": "Ba2TiSnO6", "space_group": "Fm-3m", "property": "point defect", "of": {"defect": "Nb on Ti's site"}, "method": {"name": "r²SCAN supercell at one k-point, searched from several starting structures in PBEsol, relaxed in VASP, given its energies by single points in our DFT code, corrected for its size, and set against HSE06's band edges", "program": "VASP 6.6.1 for the supercells' structures, with our DFT code for their energies, our DFT code for the band edges and the permittivity, and pydefect 0.10.1 for the correction", "known_error": "Twenty donors' levels were 0.15 eV from measured ones on average, but the seven deeper than 0.1 eV were 0.4 off and the worst 1.4; formation energies were 0.5 eV off for Schottky and Frenkel pairs, nearly all in halides, and a like calculation of neutral oxygen vacancies was 0.8 eV off. All those tests but the oxygen vacancies' had VASP's energies for the supercells, and not our DFT code's. The cells weren't relaxed again in our DFT code, which would usually change the energies only slightly."}, "notes": ["Charges from +1 to −1 were calculated, in a supercell of 60 atoms whose images lie 9.9 Å apart. There, at one mean-value k-point, away from Γ, VASP relaxed nine defect structures with PBEsol, and then, with r²SCAN, the best at each charge that the defect held. A relaxation stops, often at its first step in the second functional, once it is predicted to gain under 4 meV more in the first or 8 meV in the second, and that gain is counted. One that runs out of steps may have up to 50 meV left. The size correction (after Kumagai and Oba) uses a static permittivity of 30.", "Only the nearest neighbours are listed, so longer bonds may be left out. In such a compound of Ti, HSE06's gap may be too wide as well as too narrow, and the levels' depths err with it. The edges' error also passes into the formation energies of charged states, and of those with a shallow or localised carrier.", "The remaining notes are on the crystal's structure and ground state.", "In a wide-gap oxide of Ti, V, Nb, Ta, Mo or W, the gap in r²SCAN is typically 0 to 15% below the measured edge of absorption, by our tests."], "caution": "Some of these results are doubtful; see the notes after them.", "structure": {"cell": {"a": 8.124}, "sites": [["Ba", "8c", 0.25, 0.25, 0.25], ["Ti", "4a", 0, 0, 0], ["Sn", "4b", 0.5, 0.5, 0.5], ["O", "24e", 0.2441, 0, 0]], "relaxed_in": "r²SCAN", "starting_structure": "a calculated one from the Alexandria database"}, "values": {"host_band_gap_eV": 4.48, "stable_charges": [1], "further_charges_may_be_stable": true, "transition_levels": [], "formation_energy_with_fermi_level_at_valence_band_top_eV": {"+1": -2.99}, "formation_energy_with_fermi_level_in_mid_gap_eV": -0.75, "growth_for_these_energies": {"favours_the_defect": "most", "chemical_potentials_from_elements_at_0_K_eV": {"Nb": -3.87, "Ti": -4.76}, "in_equilibrium_with": ["elemental Sn", "solid Ba₅Nb₄O₁₅ from the Materials Project", "solid BaSnO₃ from the Materials Project"]}}, "ground_state": {"method": "r²SCAN", "program": "our DFT code", "energy_above_hull_meV_per_atom": 0, "magnetic_order": "none"}, "notes_on_the_results": {"notes": ["Aligned by the mean electrostatic potential, HSE06's valence-band top lies 0.78 eV below r²SCAN's, and its conduction-band bottom 0.34 eV above r²SCAN's, whose gap is 3.37 eV with the supercell's settings. These values leave out spin–orbit coupling, which hardly changes the ground state's gap. Unless it is said below, a deep level stays put while those edges move, so its depth changes by that edge's shift.", "The formation energies and levels are from single points in our DFT code with r²SCAN, at the same k-point, on the structures that VASP relaxed: the perfect cell's and the defect's at charges of +1 and 0, and also as the trapped electron distorts it. The elements' energies are our DFT code's too, as the chemical potentials are. The structures, the spins, the orbitals that decide which states count and the relaxation that follows a capture are VASP's. So are r²SCAN's own gap and band edges above, and the energy by which the perfect crystal traps a carrier, which therefore compares only roughly with the energies here.", "It isn't known whether the defect can turn negative.", "At a charge of +1, it has 6 O at 2.00 Å, where Ti had 6 O at 1.98 Å. At a charge of 0 the defect has the localised electron. 76% of its orbital is on one Nb. The Nb's 6 bonds to O, of 2.00 Å, lengthen by between 0.01 and 0.07 Å.", "The following capture's numbers are only for information, and aren't settled, since the energy of one of its two charges isn't. At a charge of 0 the defect can capture a hole from the valence-band top, which frees 3.89 eV. The atoms then move, by 1.4 amu^½ Å in mass-weighted distance, and give 0.79 eV to phonons, so the emission peaks at 3.10 eV. Of that relaxation, 0.36 eV is the correction for the cell's size, mostly for the ions' polarisation beyond it. The motion and its forces are only those within the cell. By the forces that set off that motion, the phonons' mean energy is 87 meV, and so the Huang–Rhys factor is 9.1. That makes the band 0.62 eV wide at half its height in the cold, and 0.64 eV at 300 K. The two states' parabolas cross 3.0 eV up, which is the classical barrier to capture without light. Any error in HSE06's gap passes into these energies.", "Where Nb has a partly filled d or f shell, its levels are less sure, since r²SCAN misplaces such a shell. At a charge of −1 the extra electrons spread widely from each of the search's usual starting structures that settled in PBEsol, whose conduction band lies too low. A DX centre isn't ruled out.", "An electron traps itself beside it by 0.73 eV, and in the perfect crystal by 0.59 eV, both by VASP, so the defect hardly binds it, and the energy and levels at a charge of 0 aren't counted.", "These numbers aren't settled, and are only for information. With the Fermi level at the valence-band top, the formation energy came out at 0.90 eV at a charge of 0. A localised carrier's energy is from an orbital of the distorted cell without it, and moves with its band edge from r²SCAN to HSE06. Counted from the valence-band top, the runs put the level (+1/0) at 3.89 eV.", "O₂ is taken as no richer than at 1000 K and 1 bar, and all else is at 0 K. With the Fermi level less than 2.99 eV above the valence-band top its energy is below zero, so it would form until it had pushed the Fermi level back."]}, "run_times": {"this_property": ["Our DFT code, HSE06 single point (10 atoms, 4×4×4 k-mesh): 8 s on 16 vCPUs (AMD EPYC).", "Our DFT code, r²SCAN single point with band energies (10 atoms, 5×5×5 k-mesh, bands at 4 k-points): 8 s on 4 vCPUs (Intel Xeon).", "Our DFT code, r²SCAN DFPT Γ-point phonons, permittivity and Born charges with their ground state (10 atoms, 4×4×4 k-mesh, further k-points of its own for the field's response): 24 s on 4 vCPUs (AMD EPYC).", "pydefect, finite-size charge corrections, 15 runs: 1 to 2 s each on 4 vCPUs (AMD EPYC), summing to 25 s.", "Our DFT code, r²SCAN single point, 4 runs (60 atoms, 1 k-point): from 5 s to 53 s (spin-polarised) on 4 vCPUs (Intel Xeon), summing to 87 s.", "Our DFT code, r²SCAN single point with band energies (10 atoms, 5×5×5 k-mesh, bands at 16 k-points): 13 s on 4 vCPUs (Intel Xeon).", "Its runs, timed or not, include those on the perfect crystal, and any on an element, but not those behind its hull of competing phases."]}}